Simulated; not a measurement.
{"formula": "K4BaF6", "space_group": "R-3c", "property": "refractive index and optical absorption", "method": {"name": "r²SCAN by independent particles, moved to HSE06's gap, without excitons, local fields, phonons or spin–orbit coupling", "program": "dft", "known_error": "In our tests on 54 crystals with direct gaps over 1.2 eV, it missed the refractive index measured below the gap by 3% on average, while Abbe numbers were about a quarter too high, and absorption near the edge was often only half the measured."}, "notes": ["The onsets rest on HSE06's gap, which is too narrow in such halides, and leave out excitons, which lower a real edge and so take back part of that error. In our tests on five, that gap lay from 1.5 eV under the measured edge of absorption to 0.3 above it.", "The remaining notes are on the crystal's structure and ground state.", "The gap of a halide in r²SCAN is typically 25 to 35% too narrow, by our tests."], "values": {"refractive_index_at_long_wavelengths": 1.41, "electronic_permittivity": 1.98, "refractive_index_at_589_nm": 1.41, "refractive_index_at_589_nm_by_polarisation": {"across c": 1.41, "along c": 1.42}, "birefringence_at_long_wavelengths": 0.01, "birefringence_at_589_nm": 0.01, "abbe_number": 87, "onset_of_direct_absorption_at_1_per_μm_eV": 7.87, "onset_above_band_gap_eV": 0.42, "onset_of_direct_absorption_at_10_per_μm_eV": 8.74, "direct_absorption_at_589_nm_per_μm": 0, "efficiency_of_an_ideal_solar_cell_0.5_μm_thick_by_direct_absorption_percent": 0.0}, "structure": {"cell": {"a": 10.868, "c": 13.411}, "sites": [["K", "6a", 0, 0, 0.25], ["K", "18e", 0.3461, 0, 0.25], ["Ba", "6b", 0, 0, 0], ["F", "36f", 0.0354, 0.1982, 0.3853]], "relaxed_in": "r²SCAN", "starting_structure": "a guess, made by putting other elements into a known structure and scaling its cell"}, "ground_state": {"method": "r²SCAN", "program": "dft", "energy_above_hull_meV_per_atom": 136, "magnetic_order": "none"}, "notes_on_the_results": {"notes": ["Every transition is moved up by 1.23 eV, which makes the least direct gap 7.46 eV, as in HSE06. That is also its band gap.", "The transition across r²SCAN's least direct gap, at Γ, is weak: its Kane energy 2|p|²/m is 0.19 eV, as a mean over polarisations (0.00 across c and 0.56 along c). The first transition at that point whose mean Kane energy is 1 eV or more lies 0.50 eV higher.", "Direct absorption that is under 1 per μm, but can still matter in a thick piece, begins at the least direct gap of 7.46 eV.", "The polarisations' onsets lie close together: their spread, from where one reaches 1 per μm to where all do, is 0.02 eV.", "Up to 14 eV, the mean ε₂, smoothed by 0.1 eV, has peaks of 1.8 at 10.5 eV and 1.9 at 11.9 eV."]}, "run_times": {"this_property": ["HSE06 single point with band energies (22 atoms, 3×3×3 k-mesh, bands at 3 k-points): 83 s on 16 vCPUs (Intel Xeon).", "r²SCAN single point with independent-particle optics (22 atoms, 54 k-points, 192 bands, k·p interpolation between the k-points): 2.3 min on 4 vCPUs (Intel Xeon).", "r²SCAN single point with independent-particle optics (22 atoms, 54 k-points, 1 k-point for the optics, 67 empty bands): 44 s on 4 vCPUs (Intel Xeon).", "Together these used 34 vCPU-minutes."]}}